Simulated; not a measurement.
{"formula": "Hf2N2S", "space_group": "P6_3/mmc", "property": "spin–orbit splittings at the band edges", "method": {"name": "r²SCAN with spin–orbit coupling", "program": "dft", "known_error": "In our tests on 11 semiconductors with no atom heavier than tellurium, r²SCAN's split-off energies were typically 5% under the measured ones (in Carrier and Wei, arXiv:cond-mat/0403409), while its gaps are usually too narrow, and its spin splittings have had only one test against measurement (Sakano et al., arXiv:1205.3005)."}, "notes": ["The bands, and so the gap, were made self-consistent with spin–orbit coupling, with no atom moved.", "The crystal has an inversion, which with time reversal keeps every level twofold, so no band's spins are split.", "The remaining notes are on the crystal's structure and ground state.", "The gap in r²SCAN is typically 20 to 30% too narrow, by our tests."], "structure": {"cell": {"a": 3.581, "c": 12.791}, "sites": [["Hf", "4f", "1/3", "2/3", 0.1021], ["N", "4f", "1/3", "2/3", 0.5678], ["S", "2b", 0, 0, 0.25]], "relaxed_in": "r²SCAN", "starting_structure": "a calculated one from the Open Quantum Materials Database"}, "values": {"r²SCAN_gap_without_the_coupling_eV": 1.21, "r²SCAN_gap_with_the_coupling_eV": 1.19, "valence_top_at": "Γ", "conduction_bottom_at": "K", "valence_spin_splitting_meV": 0, "valence_spin_splitting_coefficient_α_eV_Å": 0, "conduction_spin_splitting_meV": 0, "conduction_spin_splitting_coefficient_α_eV_Å": 0}, "ground_state": {"method": "r²SCAN", "program": "dft", "energy_above_hull_meV_per_atom": 0, "magnetic_order": "none"}, "notes_on_the_results": {"notes": ["Without the coupling, neither edge is a threefold level that lies clear of the other bands, so no split-off energy is given."]}, "run_times": {"this_property": ["r²SCAN+SOC single point with band energies (10 atoms, 98 k-points, with a search for the band edges over many further k-points): 9 s on 16 vCPUs (AMD EPYC)."]}}